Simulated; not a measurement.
{"material": "P4/mmm MnAl(001) on I4/mmm La₂BiO₂(101)", "family": "joints between two conductors", "design": {"substrate": "La2BiO2", "film": "MnAl", "fit": 1}, "method": "Our DFT code. r²SCAN+rVV10 with PAW at 480 eV and a dipole correction, on two stoichiometric slabs that meet at one interface, in vacuum. Each slab is about 12 Å thick. The learned potential PET-MAD, with D3, thins the strained film, relaxes each slab's far face, and searches the placings of a few stored endings. It moves a magnetic metal, and some other magnets, only as a whole, and those thin as a usual metal does. For up to three pairs of endings, DFT then relaxes up to 6 Å on each side of the interface, with the rest of the film rigid, and the same atoms of each slab alone. The values are those of the pair with the highest work of separation less the cost of its two cuts, which is the potential's less what the bare slabs gain in DFT. The crystals were relaxed once beforehand in VASP's r²SCAN+rVV10, and PET-MAD ranked their faces.", "check_against_measurements": {"summary": "The works were compared with published values for 30 pairs. The 6 pairs of solid elements, whose values rest on estimated surface energies, were 0.27 J/m² off (root mean square), but the 24 of a metal on a carbide, nitride or boride, mostly measured as liquid drops and then raised by 28% (the median by which the solid metals' calculated surface energies exceed their liquids' measured surface tensions), were 1.3 J/m² too high on average, and their differences hardly beat predicting none (1.15 against 1.26 J/m²). The work functions of 41 faces, nearly all of elements, were 0.31 eV off, and 0.11 eV too low on average. Works between other compounds, and the distance, are unchecked. About a fifth of the library was added after this comparison: most of its magnets, ordered alloys and semimetals, every crystal of over 24 atoms, and those with Pr, Nd or a noble gas.", "properties": {"work of separation": {"bar": "missed, with an error in a change of 1.18 J/m², against a bar of 0.45 and 1.44 for predicting no change", "least_change_taken_as_resolved": "1.45 J/m²"}, "contact potential": {"bar": "missed, with an error in a change of 0.41 eV, against a bar of 0.30 and 0.82 for predicting no change", "least_change_taken_as_resolved": "0.45 eV"}}}, "no_result": "The electrons did not reach self-consistency.", "run_times": ["structure search with the learned potential PET-MAD and D3 (141 atoms): 166 s on 16 vCPUs (AMD EPYC).", "r²SCAN+rVV10 relaxation of a slab in our DFT code, with no result, 2 runs: 14,172 to 24,174 s each on 16 vCPUs (Intel Xeon).", "r²SCAN+rVV10 relaxation of a slab in our DFT code, 5 runs (45 to 141 atoms): 23 to 1,710 s each on 16 vCPUs (AMD EPYC, Intel Xeon).", "r²SCAN+rVV10 single point of a slab in our DFT code, 4 runs (45 to 96 atoms): 70 to 98 s each on 16 vCPUs (Intel Xeon).", "r²SCAN+rVV10 single point of a slab in our DFT code (141 atoms): 334 s on 60 vCPUs (AMD EPYC)."]}